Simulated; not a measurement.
{"formula": "LaRhCuSi2", "space_group": "I-4m2", "property": "Bader charges", "method": {"name": "r²SCAN, with Bader's analysis of the density", "program": "our DFT code", "known_error": "In our tests on over 100 crystals, our DFT code's and VASP's mean charges of an element differed by 0.01 e in the median, and by about 0.3 e at most, in perchlorates, where our DFT code's match a calculation with all the electrons."}, "notes": ["A Bader charge is not an oxidation state: in a salt it's usually smaller, and in an alloy it also counts how the atoms share the space.", "Our own script averages the atoms' charges, and gives any maximum of the density on a bond between two like atoms of a non-metal or metalloid to those atoms.", "Electrons between the atoms, as in an electride, count as an atom's unless the density has a maximum there."], "values": {"mean_charges_e": {"La": 1.55, "Rh": -1.04, "Cu": -0.19, "Si": -0.16}, "mean_basin_volumes_Å3": {"La": 20.3, "Rh": 19.7, "Cu": 13.9, "Si": 16.5}}, "structure": {"cell": {"a": 4.182, "c": 9.938}, "sites": [["La", "2a", 0, 0, 0], ["Rh", "2c", 0, 0.5, 0.25], ["Cu", "2d", 0, 0.5, 0.75], ["Si", "4e", 0, 0, 0.3741]], "relaxed_in": "r²SCAN", "starting_structure": "a calculated one from the Alexandria database"}, "ground_state": {"method": "r²SCAN", "program": "our DFT code", "energy_above_hull_meV_per_atom": 76, "magnetic_order": "none"}, "run_times": {"this_property": ["Our DFT code, r²SCAN single point with Bader charges (5 atoms, 972 k-points): 16 s on 4 vCPUs (AMD EPYC)."]}}